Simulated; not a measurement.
{"material": "amorphous Ca₀.₇Si₀.₃O₁.₃ on 4H-SiC", "family": "amorphous insulators on GaN and silicon carbide", "design": {"channel": "4H-SiC", "host": "Ca", "guest": "Si", "share": 0.3, "nitrogen": 0}, "what": "one periodic stack of amorphous Ca₀.₇Si₀.₃O₁.₃ and 4H-SiC(0001), with two interfaces", "formula": "Ca32C120H24O72Si134", "method": "Quenched from the melt with the learned potential PET-MAD, and partly relaxed in r²SCAN with the channel's inner planes held. The barriers use this stack's line-up, HSE06 edges for the channel, and dielectric-dependent PBE0 edges for the vibrating glass. The channel is two mirrored halves, whose backs are capped with hydrogen and face each other across a gap.", "check_against_measurements": {"summary": "Barriers for holes were compared with 18 photoemission values from three groups, mostly of simple oxides on GaN. A change of insulator within one group's values was 0.63 eV off, against 1.03 eV for predicting no change, but among the metal oxides alone it was hardly better than predicting no change. Barriers for electrons failed the same check (1.6 eV off, no better than no change), and oxynitrides, the interface's own dipole and the other properties are unchecked.", "properties": {"barrier for holes": {"bar": "missed, with an error in a change of 0.63 eV, where 0.5 was allowed and predicting no change gives 1.03", "least_change_taken_as_resolved": "0.65 eV"}}, "failed": {"barrier for electrons": "an error in a change of 1.63 eV, against a bar of 0.50 and 1.60 for predicting no change"}}, "known_limit": "Against 12 measured cases on GaN and SiC, ten of this method's conduction edges were within about 0.8 eV, as often high as low. MgO's was about 3 eV too low, and that of an oxide of Al and Ti 1.5 eV too high. So a change in the barrier for electrons between insulators was no better than predicting none.", "caveats": ["By our own rule, a cell is partly crystallised if its cations' strongest Bragg peak is over half a perfect crystal's. Glassy ones have 0.15 to 0.4 of it, and some lie between.", "The hybrid's gaps of these glasses can miss those of real films by about 2 eV either way. Silica's is 9.9 eV against a measured 8.9 (Afanas'ev and Stesmans, 2000), and MgO's barriers on GaN are 2.3 eV for holes and 0.1 for electrons, against a measured 1.2 and 2.8 (Supardan and colleagues, 2019)."], "quench_ps": 13.8, "partly_crystallised": false, "strongest_bragg_peak_of_the_cations": 0.203, "barriers_ev": {"electrons": 0.683, "holes": 2.515}, "r2scan_gap_at_one_k_point_ev": 1.077, "largest_force_left_ev_angstrom": 0.139, "structure_from_learned_potential": {"lattice_angstrom": [[9.228, 5.328, 0.0], [-9.228, 5.328, 0.0], [0.0, 0.0, 47.873]], "sites_fractional": [["Si", 0.9948, 0.5037, 0.573], ["Si", 0.1658, 0.8346, 0.5731], ["Si", 0.0013, 0.0015, 0.5719], ["Si", 0.1653, 0.3343, 0.5735], ["Si", 0.3271, 0.6645, 0.5748], ["Si", 0.3338, 0.1696, 0.5741], ["Si", 0.4967, 0.5046, 0.5738], ["Si", 0.6695, 0.8359, 0.5707], ["Si", 0.5036, 0.9994, 0.5738], ["Si", 0.6657, 0.3313, 0.5727], ["Si", 0.8282, 0.6657, 0.5733], ["Si", 0.835, 0.1683, 0.5701], ["C", 0.1651, 0.668, 0.5598], ["C", 0.3358, 0.002, 0.5606], ["C", 0.1666, 0.1677, 0.5599], ["C", 0.3301, 0.5007, 0.56], ["C", 0.4982, 0.8307, 0.5604], ["C", 0.4993, 0.3364, 0.5605], ["C", 0.6647, 0.6678, 0.5592], ["C", 0.8356, 0.0014, 0.558], ["C", 0.6666, 0.1655, 0.559], ["C", 0.8293, 0.5006, 0.5591], ["C", 0.998, 0.8334, 0.56], ["C", 0.0001, 0.3372, 0.5596], ["Si", 0.1666, 0.6669, 0.5203], ["Si", 0.334, 0.0005, 0.5206], ["Si", 0.1669, 0.1669, 0.5202], ["Si", 0.3327, 0.5002, 0.5205], ["Si", 0.4989, 0.8323, 0.5203], ["Si", 0.4997, 0.334, 0.5206], ["Si", 0.6661, 0.6663, 0.5199], ["Si", 0.8339, 1.0, 0.519], ["Si", 0.6662, 0.1664, 0.5197], ["Si", 0.8326, 0.5002, 0.52], ["Si", 0.9996, 0.8332, 0.5202], ["Si", 0.0004, 0.3346, 0.52], ["C", 0.1667, 0.5, 0.5068], ["C", 0.3333, 0.8333, 0.5068], ["C", 0.1667, 1.0, 0.5068], ["C", 0.3333, 0.3333, 0.5068], ["C", 0.5, 0.6667, 0.5068], ["C", 0.5, 0.1667, 0.5068], ["C", 0.6667, 0.5, 0.5068], ["C", 0.8333, 0.8333, 0.5068], ["C", 0.6667, 1.0, 0.5068], ["C", 0.8333, 0.3333, 0.5068], ["C", 0.0, 0.6667, 0.5068], ["C", 0.0, 0.1667, 0.5068], ["Si", 0.1667, 0.5, 0.4672], ["Si", 0.3333, 0.8333, 0.4672], ["Si", 0.1667, 1.0, 0.4672], ["Si", 0.3333, 0.3333, 0.4672], ["Si", 0.5, 0.6667, 0.4672], ["Si", 0.5, 0.1667, 0.4672], ["Si", 0.6667, 0.5, 0.4672], ["Si", 0.8333, 0.8333, 0.4672], ["Si", 0.6667, 1.0, 0.4672], ["Si", 0.8333, 0.3333, 0.4672], ["Si", 0.0, 0.6667, 0.4672], ["Si", 0.0, 0.1667, 0.4672], ["C", 0.1667, 0.6667, 0.4541], ["C", 0.3333, 0.0, 0.4541], ["C", 0.1667, 0.1667, 0.4541], ["C", 0.3333, 0.5, 0.4541], ["C", 0.5, 0.8333, 0.4541], ["C", 0.5, 0.3333, 0.4541], ["C", 0.6667, 0.6667, 0.4541], ["C", 0.8333, 0.0, 0.4541], ["C", 0.6667, 0.1667, 0.4541], ["C", 0.8333, 0.5, 0.4541], ["C", 0.0, 0.8333, 0.4541], ["C", 0.0, 0.3333, 0.4541], ["Si", 0.1667, 0.6667, 0.4146], ["Si", 0.3333, 0.0, 0.4146], ["Si", 0.1667, 0.1667, 0.4146], ["Si", 0.3333, 0.5, 0.4146], ["Si", 0.5, 0.8333, 0.4146], ["Si", 0.5, 0.3333, 0.4146], ["Si", 0.6667, 0.6667, 0.4146], ["Si", 0.8333, 0.0, 0.4146], ["Si", 0.6667, 0.1667, 0.4146], ["Si", 0.8333, 0.5, 0.4146], ["Si", 0.0, 0.8333, 0.4146], ["Si", 0.0, 0.3333, 0.4146], ["C", 1.0, 0.5, 0.4016], ["C", 0.1667, 0.8333, 0.4016], ["C", 0.0, 0.0, 0.4016], ["C", 0.1667, 0.3333, 0.4016], ["C", 0.3333, 0.6667, 0.4016], ["C", 0.3333, 0.1667, 0.4016], ["C", 0.5, 0.5, 0.4016], ["C", 0.6667, 0.8333, 0.4016], ["C", 0.5, 1.0, 0.4016], ["C", 0.6667, 0.3333, 0.4016], ["C", 0.8333, 0.6667, 0.4016], ["C", 0.8333, 0.1667, 0.4016], ["Si", 1.0, 0.5, 0.3621], ["Si", 0.1667, 0.8333, 0.3621], ["Si", 0.0, 0.0, 0.3621], ["Si", 0.1667, 0.3333, 0.3621], ["Si", 0.3333, 0.6667, 0.3621], ["Si", 0.3333, 0.1667, 0.3621], ["Si", 0.5, 0.5, 0.3621], ["Si", 0.6667, 0.8333, 0.3621], ["Si", 0.5, 1.0, 0.3621], ["Si", 0.6667, 0.3333, 0.3621], ["Si", 0.8333, 0.6667, 0.3621], ["Si", 0.8333, 0.1667, 0.3621], ["C", 0.1667, 0.6667, 0.3489], ["C", 0.3333, 0.0, 0.3489], ["C", 0.1667, 0.1667, 0.3489], ["C", 0.3333, 0.5, 0.3489], ["C", 0.5, 0.8333, 0.3489], ["C", 0.5, 0.3333, 0.3489], ["C", 0.6667, 0.6667, 0.3489], ["C", 0.8333, 0.0, 0.3489], ["C", 0.6667, 0.1667, 0.3489], ["C", 0.8333, 0.5, 0.3489], ["C", 0.0, 0.8333, 0.3489], ["C", 0.0, 0.3333, 0.3489], ["H", 0.1667, 0.6667, 0.3265], ["H", 0.3333, 0.0, 0.3265], ["H", 0.1667, 0.1667, 0.3265], ["H", 0.3333, 0.5, 0.3265], ["H", 0.5, 0.8333, 0.3265], ["H", 0.5, 0.3333, 0.3265], ["H", 0.6667, 0.6667, 0.3265], ["H", 0.8333, 0.0, 0.3265], ["H", 0.6667, 0.1667, 0.3265], ["H", 0.8333, 0.5, 0.3265], ["H", 0.0, 0.8333, 0.3265], ["H", 0.0, 0.3333, 0.3265], ["Si", 0.0008, 0.5035, 0.9982], ["Si", 0.1694, 0.8348, 0.0012], ["Si", 0.0055, 0.0005, 0.0016], ["Si", 0.1675, 0.3298, 0.9978], ["Si", 0.3297, 0.6625, 0.0001], ["Si", 0.3343, 0.1673, 0.9988], ["Si", 0.5003, 0.5034, 0.9992], ["Si", 0.6665, 0.8276, 0.9988], ["Si", 0.5027, 0.0023, 0.9989], ["Si", 0.6698, 0.34, 0.9987], ["Si", 0.8403, 0.6702, 0.0015], ["Si", 0.8347, 0.1694, 0.0069], ["C", 0.1657, 0.6666, 0.0135], ["C", 0.3366, 0.0017, 0.013], ["C", 0.1682, 0.1674, 0.0133], ["C", 0.3315, 0.4967, 0.0129], ["C", 0.502, 0.8331, 0.012], ["C", 0.501, 0.3355, 0.0121], ["C", 0.67, 0.6667, 0.0133], ["C", 0.8337, 0.9994, 0.0117], ["C", 0.6679, 0.1701, 0.0129], ["C", 0.8358, 0.5018, 0.0132], ["C", 0.0034, 0.8356, 0.015], ["C", 0.003, 0.3359, 0.0123], ["Si", 0.1662, 0.6667, 0.0525], ["Si", 0.3338, 0.0001, 0.0523], ["Si", 0.1679, 0.1674, 0.0525], ["Si", 0.3329, 0.4988, 0.0522], ["Si", 0.4999, 0.8328, 0.0519], ["Si", 0.5001, 0.3341, 0.0519], ["Si", 0.6665, 0.666, 0.0526], ["Si", 0.833, 0.9991, 0.053], ["Si", 0.6662, 0.1675, 0.0531], ["Si", 0.8337, 0.5005, 0.0524], ["Si", 0.0011, 0.8336, 0.0535], ["Si", 0.0014, 0.3349, 0.0528], ["C", 0.1667, 0.5, 0.0656], ["C", 0.3333, 0.8333, 0.0656], ["C", 0.1667, 1.0, 0.0656], ["C", 0.3333, 0.3333, 0.0656], ["C", 0.5, 0.6667, 0.0656], ["C", 0.5, 0.1667, 0.0656], ["C", 0.6667, 0.5, 0.0656], ["C", 0.8333, 0.8333, 0.0656], ["C", 0.6667, 1.0, 0.0656], ["C", 0.8333, 0.3333, 0.0656], ["C", 0.0, 0.6667, 0.0656], ["C", 0.0, 0.1667, 0.0656], ["Si", 0.1667, 0.5, 0.1052], ["Si", 0.3333, 0.8333, 0.1052], ["Si", 0.1667, 1.0, 0.1052], ["Si", 0.3333, 0.3333, 0.1052], ["Si", 0.5, 0.6667, 0.1052], ["Si", 0.5, 0.1667, 0.1052], ["Si", 0.6667, 0.5, 0.1052], ["Si", 0.8333, 0.8333, 0.1052], ["Si", 0.6667, 1.0, 0.1052], ["Si", 0.8333, 0.3333, 0.1052], ["Si", 0.0, 0.6667, 0.1052], ["Si", 0.0, 0.1667, 0.1052], ["C", 0.1667, 0.6667, 0.1184], ["C", 0.3333, 0.0, 0.1184], ["C", 0.1667, 0.1667, 0.1184], ["C", 0.3333, 0.5, 0.1184], ["C", 0.5, 0.8333, 0.1184], ["C", 0.5, 0.3333, 0.1184], ["C", 0.6667, 0.6667, 0.1184], ["C", 0.8333, 0.0, 0.1184], ["C", 0.6667, 0.1667, 0.1184], ["C", 0.8333, 0.5, 0.1184], ["C", 0.0, 0.8333, 0.1184], ["C", 0.0, 0.3333, 0.1184], ["Si", 0.1667, 0.6667, 0.1578], ["Si", 0.3333, 0.0, 0.1578], ["Si", 0.1667, 0.1667, 0.1578], ["Si", 0.3333, 0.5, 0.1578], ["Si", 0.5, 0.8333, 0.1578], ["Si", 0.5, 0.3333, 0.1578], ["Si", 0.6667, 0.6667, 0.1578], ["Si", 0.8333, 0.0, 0.1578], ["Si", 0.6667, 0.1667, 0.1578], ["Si", 0.8333, 0.5, 0.1578], ["Si", 0.0, 0.8333, 0.1578], ["Si", 0.0, 0.3333, 0.1578], ["C", 1.0, 0.5, 0.1708], ["C", 0.1667, 0.8333, 0.1708], ["C", 0.0, 0.0, 0.1708], ["C", 0.1667, 0.3333, 0.1708], ["C", 0.3333, 0.6667, 0.1708], ["C", 0.3333, 0.1667, 0.1708], ["C", 0.5, 0.5, 0.1708], ["C", 0.6667, 0.8333, 0.1708], ["C", 0.5, 1.0, 0.1708], ["C", 0.6667, 0.3333, 0.1708], ["C", 0.8333, 0.6667, 0.1708], ["C", 0.8333, 0.1667, 0.1708], ["Si", 1.0, 0.5, 0.2104], ["Si", 0.1667, 0.8333, 0.2104], ["Si", 0.0, 0.0, 0.2104], ["Si", 0.1667, 0.3333, 0.2104], ["Si", 0.3333, 0.6667, 0.2104], ["Si", 0.3333, 0.1667, 0.2104], ["Si", 0.5, 0.5, 0.2104], ["Si", 0.6667, 0.8333, 0.2104], ["Si", 0.5, 1.0, 0.2104], ["Si", 0.6667, 0.3333, 0.2104], ["Si", 0.8333, 0.6667, 0.2104], ["Si", 0.8333, 0.1667, 0.2104], ["C", 0.1667, 0.6667, 0.2235], ["C", 0.3333, 0.0, 0.2235], ["C", 0.1667, 0.1667, 0.2235], ["C", 0.3333, 0.5, 0.2235], ["C", 0.5, 0.8333, 0.2235], ["C", 0.5, 0.3333, 0.2235], ["C", 0.6667, 0.6667, 0.2235], ["C", 0.8333, 0.0, 0.2235], ["C", 0.6667, 0.1667, 0.2235], ["C", 0.8333, 0.5, 0.2235], ["C", 0.0, 0.8333, 0.2235], ["C", 0.0, 0.3333, 0.2235], ["H", 0.1667, 0.6667, 0.2459], ["H", 0.3333, 0.0, 0.2459], ["H", 0.1667, 0.1667, 0.2459], ["H", 0.3333, 0.5, 0.2459], ["H", 0.5, 0.8333, 0.2459], ["H", 0.5, 0.3333, 0.2459], ["H", 0.6667, 0.6667, 0.2459], ["H", 0.8333, 0.0, 0.2459], ["H", 0.6667, 0.1667, 0.2459], ["H", 0.8333, 0.5, 0.2459], ["H", 0.0, 0.8333, 0.2459], ["H", 0.0, 0.3333, 0.2459], ["O", 0.9025, 0.3701, 0.8526], ["O", 0.2203, 0.9415, 0.8165], ["O", 0.5974, 0.4921, 0.8371], ["Ca", 0.5091, 0.1702, 0.8727], ["Ca", 0.8303, 0.5017, 0.933], ["Ca", 0.6162, 0.8958, 0.8859], ["O", 0.1096, 0.2634, 0.6927], ["O", 0.2292, 0.6935, 0.825], ["Ca", 0.1602, 0.4885, 0.7097], ["O", 0.986, 0.5116, 0.6068], ["O", 0.1955, 0.897, 0.7207], ["O", 0.1248, 0.7582, 0.7686], ["Ca", 0.2869, 0.6516, 0.7767], ["Ca", 0.1675, 0.1592, 0.8067], ["O", 0.9485, 0.9789, 0.8251], ["O", 0.3133, 0.6515, 0.967], ["O", 0.421, 0.1985, 0.713], ["Ca", 0.9922, 0.8522, 0.7931], ["Si", 0.3072, 0.8601, 0.8829], ["O", 0.3276, 0.1656, 0.9653], ["O", 0.4432, 0.9285, 0.8607], ["Si", 0.4814, 0.3338, 0.8252], ["O", 0.1216, 0.1467, 0.8848], ["O", 0.6889, 0.609, 0.9247], ["Ca", 0.9898, 0.6892, 0.6344], ["O", 0.081, 0.5904, 0.6701], ["O", 0.9979, 0.5007, 0.9647], ["Ca", 0.1611, 0.4872, 0.9357], ["Ca", 0.1632, 0.0975, 0.7124], ["Ca", 0.6921, 0.1742, 0.6362], ["O", 0.5001, 0.5249, 0.6077], ["O", 0.8659, 0.3255, 0.6653], ["O", 0.8568, 0.37, 0.7827], ["Si", 0.2818, 0.2772, 0.8778], ["O", 0.1531, 0.3134, 0.9642], ["O", 0.9823, 0.3981, 0.9041], ["Ca", 0.4642, 0.2405, 0.7587], ["Ca", 0.3403, 0.9976, 0.6306], ["Ca", 0.5017, 0.1944, 0.9364], ["O", 0.8391, 0.1488, 0.6048], ["O", 0.7102, 0.328, 0.8969], ["O", 0.5448, 0.6809, 0.6809], ["Ca", 0.8042, 0.4554, 0.8228], ["Si", 0.4224, 0.193, 0.6789], ["Ca", 0.6884, 0.9721, 0.76], ["O", 0.1589, 0.8272, 0.8661], ["O", 0.1537, 0.8368, 0.9665], ["O", 0.6659, 0.3173, 0.6064], ["O", 0.0188, 0.8661, 0.9208], ["Si", 0.601, 0.666, 0.9431], ["O", 0.8838, 0.1797, 0.7484], ["O", 0.3831, 0.7076, 0.7214], ["O", 0.4029, 0.3187, 0.7961], ["Si", 0.2248, 0.9158, 0.7539], ["Si", 0.911, 0.4805, 0.6799], ["O", 0.6491, 0.7317, 0.7319], ["O", 0.9729, 0.6935, 0.827], ["Ca", 0.5658, 0.5635, 0.8837], ["O", 0.5063, 0.1066, 0.6691], ["O", 0.6759, 0.3464, 0.9653], ["O", 0.8253, 0.0241, 0.6517], ["O", 0.7737, 0.6966, 0.7779], ["Si", 0.547, 0.7639, 0.7094], ["Si", 0.842, 0.3034, 0.8841], ["O", 0.5126, 0.0192, 0.9656], ["Ca", 0.6768, 0.7604, 0.8195], ["Si", 0.6218, 0.6278, 0.7605], ["Ca", 0.3882, 0.8295, 0.9387], ["Ca", 0.513, 0.7061, 0.6332], ["O", 0.4826, 0.3537, 0.6668], ["O", 0.9111, 0.4595, 0.7132], ["O", 0.5067, 0.6484, 0.7791], ["O", 0.0295, 0.2637, 0.7975], ["O", 0.6975, 0.8604, 0.606], ["Ca", 0.4584, 0.9858, 0.8134], ["Si", 0.0104, 0.8391, 0.953], ["Si", 0.9679, 0.3134, 0.771], ["O", 0.3185, 0.6587, 0.6092], ["O", 0.3001, 0.4371, 0.8759], ["O", 0.8725, 0.6929, 0.9672], ["Ca", 0.1818, 0.196, 0.6391], ["O", 0.2703, 0.7082, 0.8976], ["O", 0.4012, 0.9786, 0.7608], ["O", 0.7713, 0.1293, 0.8797], ["O", 0.5183, 0.715, 0.9209], ["O", 0.6304, 0.9418, 0.7103], ["O", 0.6767, 0.8104, 0.965], ["O", 0.5625, 0.236, 0.8258], ["O", 0.3264, 0.1696, 0.6081], ["Ca", 0.8656, 0.1563, 0.6948], ["O", 0.6541, 0.963, 0.8056], ["O", 0.5051, 0.53, 0.9654], ["O", 0.8162, 0.6622, 0.6072], ["O", 0.3961, 0.2796, 0.9013], ["O", 0.1599, 0.8368, 0.6071], ["Ca", 0.4192, 0.9526, 0.7091], ["O", 0.9852, 0.0074, 0.6078], ["Ca", 0.6196, 0.521, 0.6988], ["Ca", 0.1182, 0.4722, 0.6337], ["Ca", 0.6405, 0.4683, 0.6313], ["Si", 0.8385, 0.0069, 0.6191], ["O", 0.3727, 0.9882, 0.9068], ["Ca", 0.152, 0.5229, 0.864], ["Si", 0.1472, 0.7848, 0.8316], ["O", 0.8094, 0.5485, 0.67], ["O", 0.0077, 0.9808, 0.9675], ["O", 0.3415, 0.2438, 0.8477], ["O", 0.5169, 0.9976, 0.6078], ["O", 0.1831, 0.0415, 0.7633], ["O", 0.2539, 0.0832, 0.669], ["Ca", 0.1634, 0.1454, 0.9331], ["Ca", 0.8528, 0.1285, 0.8301], ["O", 0.5972, 0.4779, 0.7463], ["Ca", 0.9673, 0.9017, 0.8701], ["Ca", 0.921, 0.5575, 0.7533], ["O", 0.1025, 0.4604, 0.7562], ["O", 0.1598, 0.3303, 0.6074], ["O", 0.7123, 0.7864, 0.8658]]}, "structure_after_r2scan": {"lattice_angstrom": [[9.228, 5.328, 0.0], [-9.228, 5.328, 0.0], [0.0, 0.0, 47.873]], "sites_fractional": [["Si", 0.9964, 0.5017, 0.5729], ["Si", 0.166, 0.8343, 0.5731], ["Si", 0.0011, 0.001, 0.5713], ["Si", 0.1658, 0.3333, 0.5734], ["Si", 0.3285, 0.6658, 0.5737], ["Si", 0.3339, 0.1685, 0.5741], ["Si", 0.4969, 0.5057, 0.5735], ["Si", 0.67, 0.8355, 0.5699], ["Si", 0.5036, 0.9996, 0.5737], ["Si", 0.6666, 0.3318, 0.5728], ["Si", 0.829, 0.6653, 0.5728], ["Si", 0.8346, 0.1676, 0.5702], ["C", 0.1649, 0.6678, 0.5597], ["C", 0.3356, 0.0014, 0.5606], ["C", 0.1671, 0.1672, 0.5599], ["C", 0.3298, 0.5003, 0.5598], ["C", 0.4994, 0.8318, 0.5601], ["C", 0.4996, 0.3364, 0.5608], ["C", 0.6654, 0.6676, 0.5589], ["C", 0.8358, 0.0017, 0.5578], ["C", 0.6669, 0.1659, 0.5591], ["C", 0.8309, 0.5, 0.5593], ["C", 0.9986, 0.8334, 0.5599], ["C", 0.0003, 0.3355, 0.5597], ["Si", 0.1664, 0.6668, 0.5203], ["Si", 0.334, 0.0003, 0.5206], ["Si", 0.1671, 0.1669, 0.5202], ["Si", 0.3325, 0.4999, 0.5203], ["Si", 0.4991, 0.8325, 0.5202], ["Si", 0.4998, 0.334, 0.5207], ["Si", 0.6661, 0.6662, 0.5197], ["Si", 0.834, 0.0002, 0.5189], ["Si", 0.6663, 0.1665, 0.5198], ["Si", 0.8329, 0.5, 0.5201], ["Si", 0.9998, 0.8332, 0.5201], ["Si", 0.0004, 0.3343, 0.52], ["C", 0.1667, 0.5, 0.5068], ["C", 0.3333, 0.8333, 0.5068], ["C", 0.1667, 1.0, 0.5068], ["C", 0.3333, 0.3333, 0.5068], ["C", 0.5, 0.6667, 0.5068], ["C", 0.5, 0.1667, 0.5068], ["C", 0.6667, 0.5, 0.5068], ["C", 0.8333, 0.8333, 0.5068], ["C", 0.6667, 1.0, 0.5068], ["C", 0.8333, 0.3333, 0.5068], ["C", 0.0, 0.6667, 0.5068], ["C", 0.0, 0.1667, 0.5068], ["Si", 0.1667, 0.5, 0.4672], ["Si", 0.3333, 0.8333, 0.4672], ["Si", 0.1667, 1.0, 0.4672], ["Si", 0.3333, 0.3333, 0.4672], ["Si", 0.5, 0.6667, 0.4672], ["Si", 0.5, 0.1667, 0.4672], ["Si", 0.6667, 0.5, 0.4672], ["Si", 0.8333, 0.8333, 0.4672], ["Si", 0.6667, 1.0, 0.4672], ["Si", 0.8333, 0.3333, 0.4672], ["Si", 0.0, 0.6667, 0.4672], ["Si", 0.0, 0.1667, 0.4672], ["C", 0.1667, 0.6667, 0.4541], ["C", 0.3333, 0.0, 0.4541], ["C", 0.1667, 0.1667, 0.4541], ["C", 0.3333, 0.5, 0.4541], ["C", 0.5, 0.8333, 0.4541], ["C", 0.5, 0.3333, 0.4541], ["C", 0.6667, 0.6667, 0.4541], ["C", 0.8333, 0.0, 0.4541], ["C", 0.6667, 0.1667, 0.4541], ["C", 0.8333, 0.5, 0.4541], ["C", 0.0, 0.8333, 0.4541], ["C", 0.0, 0.3333, 0.4541], ["Si", 0.1667, 0.6667, 0.4146], ["Si", 0.3333, 0.0, 0.4146], ["Si", 0.1667, 0.1667, 0.4146], ["Si", 0.3333, 0.5, 0.4146], ["Si", 0.5, 0.8333, 0.4146], ["Si", 0.5, 0.3333, 0.4146], ["Si", 0.6667, 0.6667, 0.4146], ["Si", 0.8333, 0.0, 0.4146], ["Si", 0.6667, 0.1667, 0.4146], ["Si", 0.8333, 0.5, 0.4146], ["Si", 0.0, 0.8333, 0.4146], ["Si", 0.0, 0.3333, 0.4146], ["C", 1.0, 0.5, 0.4016], ["C", 0.1667, 0.8333, 0.4016], ["C", 0.0, 0.0, 0.4016], ["C", 0.1667, 0.3333, 0.4016], ["C", 0.3333, 0.6667, 0.4016], ["C", 0.3333, 0.1667, 0.4016], ["C", 0.5, 0.5, 0.4016], ["C", 0.6667, 0.8333, 0.4016], ["C", 0.5, 1.0, 0.4016], ["C", 0.6667, 0.3333, 0.4016], ["C", 0.8333, 0.6667, 0.4016], ["C", 0.8333, 0.1667, 0.4016], ["Si", 1.0, 0.5, 0.3621], ["Si", 0.1667, 0.8333, 0.3621], ["Si", 0.0, 0.0, 0.3621], ["Si", 0.1667, 0.3333, 0.3621], ["Si", 0.3333, 0.6667, 0.3621], ["Si", 0.3333, 0.1667, 0.3621], ["Si", 0.5, 0.5, 0.3621], ["Si", 0.6667, 0.8333, 0.3621], ["Si", 0.5, 1.0, 0.3621], ["Si", 0.6667, 0.3333, 0.3621], ["Si", 0.8333, 0.6667, 0.3621], ["Si", 0.8333, 0.1667, 0.3621], ["C", 0.1667, 0.6667, 0.3489], ["C", 0.3333, 0.0, 0.3489], ["C", 0.1667, 0.1667, 0.3489], ["C", 0.3333, 0.5, 0.3489], ["C", 0.5, 0.8333, 0.3489], ["C", 0.5, 0.3333, 0.3489], ["C", 0.6667, 0.6667, 0.3489], ["C", 0.8333, 0.0, 0.3489], ["C", 0.6667, 0.1667, 0.3489], ["C", 0.8333, 0.5, 0.3489], ["C", 0.0, 0.8333, 0.3489], ["C", 0.0, 0.3333, 0.3489], ["H", 0.1667, 0.6667, 0.3265], ["H", 0.3333, 0.0, 0.3265], ["H", 0.1667, 0.1667, 0.3265], ["H", 0.3333, 0.5, 0.3265], ["H", 0.5, 0.8333, 0.3265], ["H", 0.5, 0.3333, 0.3265], ["H", 0.6667, 0.6667, 0.3265], ["H", 0.8333, 0.0, 0.3265], ["H", 0.6667, 0.1667, 0.3265], ["H", 0.8333, 0.5, 0.3265], ["H", 0.0, 0.8333, 0.3265], ["H", 0.0, 0.3333, 0.3265], ["Si", 0.999, 0.5011, 0.9982], ["Si", 0.1677, 0.8329, 0.001], ["Si", 0.0037, 0.9983, 0.0013], ["Si", 0.1657, 0.3275, 0.9978], ["Si", 0.3282, 0.6603, 0.9999], ["Si", 0.3331, 0.1656, 0.9986], ["Si", 0.4989, 0.5012, 0.9993], ["Si", 0.6647, 0.8252, 0.9985], ["Si", 0.5016, 0.0002, 0.9985], ["Si", 0.6681, 0.3374, 0.9987], ["Si", 0.8382, 0.6677, 0.0014], ["Si", 0.8334, 0.1674, 0.0065], ["C", 0.1648, 0.6654, 0.0132], ["C", 0.3353, 0.9998, 0.0126], ["C", 0.1668, 0.1651, 0.013], ["C", 0.3305, 0.4952, 0.0128], ["C", 0.5006, 0.8312, 0.0116], ["C", 0.4997, 0.3337, 0.012], ["C", 0.6686, 0.6649, 0.0131], ["C", 0.8322, 0.9973, 0.0114], ["C", 0.6666, 0.1678, 0.0127], ["C", 0.8341, 0.4998, 0.013], ["C", 0.0019, 0.8336, 0.0147], ["C", 0.0016, 0.334, 0.0123], ["Si", 0.1659, 0.6665, 0.0524], ["Si", 0.3335, 0.9997, 0.0521], ["Si", 0.1676, 0.1668, 0.0523], ["Si", 0.3326, 0.4983, 0.0521], ["Si", 0.4996, 0.8324, 0.0517], ["Si", 0.4998, 0.3338, 0.0518], ["Si", 0.6663, 0.6656, 0.0525], ["Si", 0.8327, 0.9988, 0.053], ["Si", 0.666, 0.1671, 0.0529], ["Si", 0.8334, 0.5002, 0.0524], ["Si", 0.001, 0.8334, 0.0533], ["Si", 0.001, 0.3344, 0.0527], ["C", 0.1667, 0.5, 0.0656], ["C", 0.3333, 0.8333, 0.0656], ["C", 0.1667, 1.0, 0.0656], ["C", 0.3333, 0.3333, 0.0656], ["C", 0.5, 0.6667, 0.0656], ["C", 0.5, 0.1667, 0.0656], ["C", 0.6667, 0.5, 0.0656], ["C", 0.8333, 0.8333, 0.0656], ["C", 0.6667, 1.0, 0.0656], ["C", 0.8333, 0.3333, 0.0656], ["C", 0.0, 0.6667, 0.0656], ["C", 0.0, 0.1667, 0.0656], ["Si", 0.1667, 0.5, 0.1052], ["Si", 0.3333, 0.8333, 0.1052], ["Si", 0.1667, 1.0, 0.1052], ["Si", 0.3333, 0.3333, 0.1052], ["Si", 0.5, 0.6667, 0.1052], ["Si", 0.5, 0.1667, 0.1052], ["Si", 0.6667, 0.5, 0.1052], ["Si", 0.8333, 0.8333, 0.1052], ["Si", 0.6667, 1.0, 0.1052], ["Si", 0.8333, 0.3333, 0.1052], ["Si", 0.0, 0.6667, 0.1052], ["Si", 0.0, 0.1667, 0.1052], ["C", 0.1667, 0.6667, 0.1184], ["C", 0.3333, 0.0, 0.1184], ["C", 0.1667, 0.1667, 0.1184], ["C", 0.3333, 0.5, 0.1184], ["C", 0.5, 0.8333, 0.1184], ["C", 0.5, 0.3333, 0.1184], ["C", 0.6667, 0.6667, 0.1184], ["C", 0.8333, 0.0, 0.1184], ["C", 0.6667, 0.1667, 0.1184], ["C", 0.8333, 0.5, 0.1184], ["C", 0.0, 0.8333, 0.1184], ["C", 0.0, 0.3333, 0.1184], ["Si", 0.1667, 0.6667, 0.1578], ["Si", 0.3333, 0.0, 0.1578], ["Si", 0.1667, 0.1667, 0.1578], ["Si", 0.3333, 0.5, 0.1578], ["Si", 0.5, 0.8333, 0.1578], ["Si", 0.5, 0.3333, 0.1578], ["Si", 0.6667, 0.6667, 0.1578], ["Si", 0.8333, 0.0, 0.1578], ["Si", 0.6667, 0.1667, 0.1578], ["Si", 0.8333, 0.5, 0.1578], ["Si", 0.0, 0.8333, 0.1578], ["Si", 0.0, 0.3333, 0.1578], ["C", 1.0, 0.5, 0.1708], ["C", 0.1667, 0.8333, 0.1708], ["C", 0.0, 0.0, 0.1708], ["C", 0.1667, 0.3333, 0.1708], ["C", 0.3333, 0.6667, 0.1708], ["C", 0.3333, 0.1667, 0.1708], ["C", 0.5, 0.5, 0.1708], ["C", 0.6667, 0.8333, 0.1708], ["C", 0.5, 1.0, 0.1708], ["C", 0.6667, 0.3333, 0.1708], ["C", 0.8333, 0.6667, 0.1708], ["C", 0.8333, 0.1667, 0.1708], ["Si", 1.0, 0.5, 0.2104], ["Si", 0.1667, 0.8333, 0.2104], ["Si", 0.0, 0.0, 0.2104], ["Si", 0.1667, 0.3333, 0.2104], ["Si", 0.3333, 0.6667, 0.2104], ["Si", 0.3333, 0.1667, 0.2104], ["Si", 0.5, 0.5, 0.2104], ["Si", 0.6667, 0.8333, 0.2104], ["Si", 0.5, 1.0, 0.2104], ["Si", 0.6667, 0.3333, 0.2104], ["Si", 0.8333, 0.6667, 0.2104], ["Si", 0.8333, 0.1667, 0.2104], ["C", 0.1667, 0.6667, 0.2235], ["C", 0.3333, 0.0, 0.2235], ["C", 0.1667, 0.1667, 0.2235], ["C", 0.3333, 0.5, 0.2235], ["C", 0.5, 0.8333, 0.2235], ["C", 0.5, 0.3333, 0.2235], ["C", 0.6667, 0.6667, 0.2235], ["C", 0.8333, 0.0, 0.2235], ["C", 0.6667, 0.1667, 0.2235], ["C", 0.8333, 0.5, 0.2235], ["C", 0.0, 0.8333, 0.2235], ["C", 0.0, 0.3333, 0.2235], ["H", 0.1667, 0.6667, 0.2459], ["H", 0.3333, 0.0, 0.2459], ["H", 0.1667, 0.1667, 0.2459], ["H", 0.3333, 0.5, 0.2459], ["H", 0.5, 0.8333, 0.2459], ["H", 0.5, 0.3333, 0.2459], ["H", 0.6667, 0.6667, 0.2459], ["H", 0.8333, 0.0, 0.2459], ["H", 0.6667, 0.1667, 0.2459], ["H", 0.8333, 0.5, 0.2459], ["H", 0.0, 0.8333, 0.2459], ["H", 0.0, 0.3333, 0.2459], ["O", 0.8888, 0.3493, 0.8534], ["O", 0.2041, 0.9222, 0.8164], ["O", 0.5873, 0.4773, 0.8356], ["Ca", 0.4911, 0.1577, 0.8728], ["Ca", 0.8251, 0.4944, 0.9335], ["Ca", 0.6031, 0.8826, 0.8866], ["O", 0.1028, 0.2467, 0.6938], ["O", 0.218, 0.6762, 0.824], ["Ca", 0.1568, 0.4683, 0.7091], ["O", 0.9924, 0.5048, 0.607], ["O", 0.2094, 0.9053, 0.7207], ["O", 0.1199, 0.7488, 0.7672], ["Ca", 0.2765, 0.6338, 0.7744], ["Ca", 0.1583, 0.1439, 0.8051], ["O", 0.9375, 0.962, 0.8256], ["O", 0.3108, 0.6472, 0.9667], ["O", 0.449, 0.2087, 0.7156], ["Ca", 0.9783, 0.8389, 0.7922], ["Si", 0.2875, 0.8461, 0.8831], ["O", 0.3268, 0.1633, 0.965], ["O", 0.4261, 0.9151, 0.8614], ["Si", 0.4688, 0.3185, 0.8242], ["O", 0.1152, 0.1396, 0.8851], ["O", 0.6832, 0.6033, 0.9243], ["Ca", 0.9877, 0.6779, 0.6331], ["O", 0.0727, 0.5609, 0.6729], ["O", 0.9945, 0.4975, 0.9646], ["Ca", 0.1546, 0.4816, 0.9364], ["Ca", 0.1798, 0.1059, 0.7146], ["Ca", 0.6927, 0.1779, 0.6364], ["O", 0.4987, 0.5296, 0.6073], ["O", 0.844, 0.302, 0.6718], ["O", 0.8263, 0.3357, 0.782], ["Si", 0.2729, 0.2707, 0.877], ["O", 0.15, 0.3097, 0.9641], ["O", 0.9729, 0.3894, 0.9045], ["Ca", 0.5165, 0.2418, 0.7625], ["Ca", 0.3408, 0.9941, 0.6316], ["Ca", 0.5001, 0.1889, 0.9368], ["O", 0.8366, 0.146, 0.6051], ["O", 0.6963, 0.3033, 0.8976], ["O", 0.4906, 0.6711, 0.6786], ["Ca", 0.788, 0.4285, 0.8234], ["Si", 0.4362, 0.1873, 0.681], ["Ca", 0.7055, 0.9488, 0.7629], ["O", 0.1364, 0.7987, 0.8651], ["O", 0.1514, 0.8339, 0.966], ["O", 0.6677, 0.3202, 0.6066], ["O", 0.0129, 0.8571, 0.9203], ["Si", 0.5955, 0.66, 0.9432], ["O", 0.8687, 0.164, 0.7461], ["O", 0.3601, 0.683, 0.7257], ["O", 0.3959, 0.2958, 0.7941], ["Si", 0.2196, 0.9112, 0.7544], ["Si", 0.8989, 0.4682, 0.6807], ["O", 0.5907, 0.6404, 0.7268], ["O", 0.9582, 0.6663, 0.8229], ["Ca", 0.5541, 0.552, 0.8843], ["O", 0.504, 0.0852, 0.6715], ["O", 0.6722, 0.3411, 0.9651], ["O", 0.8226, 0.0125, 0.6514], ["O", 0.765, 0.7662, 0.7715], ["Si", 0.5143, 0.7242, 0.7105], ["Si", 0.8322, 0.2845, 0.8854], ["O", 0.5098, 0.0143, 0.9649], ["Ca", 0.6652, 0.7512, 0.8201], ["Si", 0.6182, 0.6201, 0.7607], ["Ca", 0.3708, 0.8243, 0.9393], ["Ca", 0.5139, 0.7164, 0.6326], ["O", 0.5117, 0.3476, 0.6685], ["O", 0.8618, 0.4714, 0.7136], ["O", 0.4912, 0.6195, 0.7792], ["O", 0.0088, 0.2379, 0.7956], ["O", 0.6984, 0.859, 0.6051], ["Ca", 0.4434, 0.9655, 0.8136], ["Si", 0.0065, 0.8343, 0.9528], ["Si", 0.9458, 0.2905, 0.7699], ["O", 0.3217, 0.6647, 0.608], ["O", 0.2903, 0.4298, 0.8744], ["O", 0.8691, 0.6883, 0.9669], ["Ca", 0.1751, 0.1825, 0.6384], ["O", 0.2562, 0.6978, 0.8985], ["O", 0.3945, 0.9775, 0.7631], ["O", 0.773, 0.112, 0.8814], ["O", 0.5084, 0.704, 0.9209], ["O", 0.6214, 0.8993, 0.716], ["O", 0.6734, 0.8061, 0.9644], ["O", 0.5483, 0.2185, 0.8256], ["O", 0.3257, 0.1648, 0.6082], ["Ca", 0.8573, 0.1257, 0.6951], ["O", 0.6428, 0.9477, 0.8075], ["O", 0.5024, 0.5244, 0.9654], ["O", 0.8181, 0.6607, 0.6066], ["O", 0.3936, 0.2788, 0.8995], ["O", 0.161, 0.8363, 0.6072], ["Ca", 0.4288, 0.9444, 0.7125], ["O", 0.9847, 0.007, 0.6073], ["Ca", 0.6508, 0.4824, 0.704], ["Ca", 0.1438, 0.4868, 0.633], ["Ca", 0.6367, 0.4717, 0.631], ["Si", 0.8372, 0.0037, 0.6186], ["O", 0.3479, 0.9776, 0.9062], ["Ca", 0.1379, 0.5129, 0.865], ["Si", 0.1308, 0.7628, 0.8302], ["O", 0.8142, 0.5426, 0.6656], ["O", 0.0045, 0.9768, 0.9668], ["O", 0.3274, 0.2342, 0.8464], ["O", 0.5168, 0.9986, 0.6079], ["O", 0.1577, 0.0207, 0.7635], ["O", 0.2667, 0.0939, 0.671], ["Ca", 0.1616, 0.1427, 0.9335], ["Ca", 0.8443, 0.1122, 0.8313], ["O", 0.6573, 0.4901, 0.7579], ["Ca", 0.9565, 0.8954, 0.8716], ["Ca", 0.9152, 0.5418, 0.7557], ["O", 0.0758, 0.4424, 0.7555], ["O", 0.1604, 0.3278, 0.6075], ["O", 0.6998, 0.7742, 0.866]]}, "definitions": "The barrier for holes is the channel's valence edge less the insulator's, and that for electrons is the insulator's conduction edge less the channel's. By our own rule, the glass's valence edge passes over one filled level for every 20 anions, which in oxides usually puts it 0.2 to 0.7 eV under the highest, and with nitrogen can put it further. Its conduction edge passes over up to as many empty levels that are spread over fewer than ten atoms.", "run_times": ["r²SCAN and HSE06 on the channel's crystal (8 atoms): 8 s on 16 vCPUs (Intel Xeon).", "melt, quench and vibrations of the glass with PET-MAD, 6 runs (115 atoms): 1,193 to 2,113 s each on 4 vCPUs (Intel Xeon).", "r²SCAN relaxation of the glass in the DFT code, 6 runs (115 atoms): 186 to 749 s each on 16 vCPUs (AMD EPYC).", "levels of the glass in the DFT code, once with HSE06 and twice with dielectric-dependent PBE0, 6 runs (115 atoms): 310 to 515 s each on 16 vCPUs (AMD EPYC).", "melt and quench of the insulator on the channel with PET-MAD, 10 runs (286 atoms): 1,380 to 2,929 s each on 16 vCPUs (AMD EPYC).", "r²SCAN relaxation of the stack in the DFT code, 10 runs (382 atoms): 188 to 644 s each on 16 vCPUs (AMD EPYC, Intel Xeon)."]}